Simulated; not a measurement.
{"fragment": "Al(N(CH3)2)3Cl", "formula": "AlC6H18N3Cl", "face": "γ-TiAl(110)", "about": "Part of a network of reactions for the thermal atomic layer deposition of TiAl on itself. The slab was cut from the crystal at rev-vdW-DF2's lattice (a = 2.808, c = 4.064 Å), and is 8.4 Å thick, with its lowest 57% of atoms held and Al outermost. Its indices are those of the usual four-atom cell, whose a is √2 times that one. In rev-vdW-DF2 it had the lowest surface energy, by only 1 to 3%, of 8 endings of 5 low-index faces that aren't polar, each in its smallest cell, at chemical potentials midway between those of the film's equilibria with its two neighbouring solids. In rev-vdW-DF2's tests of this slab with Cl, CO and an adatom, a finer k-mesh than the energies' moved an energy of adsorption by up to 0.02 eV (1.3%), a wider cell (where the site was the same) by 0.02 eV (1.4%), and more held layers by 0.09 eV (6.0%), where the percentages are of those energies' mean size. The film is taken to be this form of the crystal, though it may grow in another, or be amorphous. The clean slab has no moment in rev-vdW-DF2, but r²SCAN+rVV10 has a magnetic state that is 5 meV an atom lower, which isn't used.", "method": "Plane-wave PAW DFT. rev-vdW-DF2 made the structures and vibrations, from starts that learned potentials proposed, and r²SCAN+rVV10, optB88-vdW and RPBE are single points on those structures. optB88-vdW is close kin to rev-vdW-DF2, so their agreement shows little, and RPBE has no dispersion, so it binds large fragments too weakly. A star marks what is adsorbed. Each fragment is alone in its cell on a clean face, where a film that grows is crowded and rough. Energies are electronic, with no zero-point energy unless they say so. The slab is Al64Ti48, with its lowest 64 atoms held, in a cell of 1.83 nm² by 27.5 Å, with a dipole correction. Its k-mesh is 2×2 shifted for structures and 2×2 shifted for energies, which are extrapolated from a Gaussian smearing of 0.2 eV. Each energy had a search for lower electronic states. rev-vdW-DF2's also tested for a magnet, and the other methods have spin only where it found one. Free molecules and solids were relaxed in rev-vdW-DF2 too, in cells and meshes of their own, and each method has one cutoff for them and the slab. Atoms count as bonded within 1.22 times the sum of their covalent radii plus 0.1 Å, and hollows of different stacking aren't told apart. Wavenumbers are with the slab held still, so by the reduced mass the stretch of a bond to one of its atoms is too low, by up to about half where that atom is much the lighter.", "search": "The learned potential PET-MAD relaxed 112 starts, which were made by docking it at random sites. It then tried 96 changes to the lowest. Another learned potential relaxed 144 more starts. DFT relaxed 3 of the proposed structures.", "known_errors": ["Against 9 binding energies of H, O and small molecules on Ru, Rh and Ir, derived from measurements, the mean absolute error was 0.33 eV (29% of the mean size) in rev-vdW-DF2, 0.49 (43%) in r²SCAN+rVV10, 0.33 (29%) in optB88-vdW and 0.29 (25%) in RPBE. In rev-vdW-DF2, all of them were too strong. RPBE's error is mostly that of NH₃ and two alkanes, which it binds too weakly or not at all. In rev-vdW-DF2, 7 differences between them of over 0.2 eV (0.61 on average) were 25% off, and 100% had the right sign. So rev-vdW-DF2 missed our pass mark (0.2 eV and 25%, with differences under 50% off and 85% right in sign). Trends between faces are barely tested. No measured case had a halogen, a precursor or a large ligand, or was on Mo or a compound.", "In all 26 whole reactions that were checked against tabulated enthalpies (of metal halides, carbonyls and RuO₄), all four methods put the way from the gaseous precursor to the film too far uphill, by a mean 1.6 to 1.9 eV a molecule (47% to 57% of the mean size). Their spread doesn't show this error, and how it's shared among the steps is unknown.", "A random 75 early fragments were searched again, about three times as hard and from another seed. In rev-vdW-DF2 that found a state over 0.1 eV lower (3% of a mean formation energy) in 6 of them, by at most 0.8 eV. The larger ones among them had had about 50 to 65 starts on PET-MAD, where later ones have 112."], "first_starts_that_became_something_else_on_PET-MAD": {"Al(N(CH3)2)3* + Cl*": 20, "Al(N(CH3)2)2Cl* + N(CH3)2*": 2}, "formation_energy_eV": {"reaction": "Al(solid) + 6 CH4(g) + 3 NH3(g) + HCl(g) → Al(N(CH3)2)3Cl* + 8 H2(g)", "rev-vdW-DF2": 0.81, "r²SCAN+rVV10": 1.31, "optB88-vdW": 0.26, "RPBE": 4.43, "range": "4.17 eV, 245% of their mean size (1.05 eV without RPBE)", "signs": "agree"}, "in_rev-vdW-DF2": {"bonded": "Al to 1 Al; N to 1 Al (×3)", "bonds_to_the_slab_Å": {"Al1–Al(s)": [3.09], "N6–Al(s)": [2.05], "N15–Al(s)": [2.08], "N24–Al(s)": [2.09]}, "own_bonds_Å": {"Al1–N6": 1.93, "C2–N6": 1.48, "N6–C7": 1.49, "Al1–N15": 1.98, "C11–N15": 1.5, "N15–C16": 1.49, "Al1–N24": 2.01, "C20–N24": 1.5, "N24–C25": 1.5, "Al1–Cl29": 2.18}, "bader_charge_e": -1.15, "bader_charges_e": {"Al1": 2.38, "C2": 0.26, "N6": -1.51, "C7": 0.27, "C11": 0.27, "N15": -1.49, "C16": 0.27, "C20": 0.26, "N24": -1.47, "C25": 0.27, "Cl29": -0.81}, "work_function_eV": {"clean": 4.27, "with_it": 3.98}, "largest_move_of_a_slab_atom_Å": 0.47, "poses_and_their_eV_above_it_on_the_structures_mesh": [["Al to 1 Al; N to 1 Al (×3)", 0.0], ["N to 1 Al (×2)", 0.27], ["N to 1 Al (×2)", 0.41]], "structure_Å": "Al1 0.00 0.00 2.72; C2 1.58 -2.34 2.73; H3 2.40 -1.83 2.20; H4 1.68 -2.18 3.82; H5 1.67 -3.42 2.54; N6 0.26 -1.85 2.25; C7 -0.76 -2.78 2.81; H8 -0.43 -3.82 2.63; H9 -0.88 -2.63 3.90; H10 -1.72 -2.66 2.29; C11 -2.89 -0.32 3.09; H12 -3.88 0.13 2.92; H13 -2.95 -1.36 2.75; H14 -2.66 -0.29 4.16; N15 -1.88 0.45 2.30; C16 -2.11 1.87 2.68; H17 -1.88 2.03 3.75; H18 -1.50 2.54 2.06; H19 -3.16 2.15 2.50; C20 2.81 0.72 3.11; H21 3.21 -0.21 2.69; H22 2.59 0.56 4.18; H23 3.60 1.49 3.02; N24 1.59 1.17 2.37; C25 1.32 2.53 2.91; H26 0.44 2.99 2.43; H27 2.18 3.19 2.71; H28 1.14 2.49 4.00; Cl29 -0.01 0.02 4.91; Al(s) 0.07 -1.79 0.20; Al(s) -2.20 0.05 0.29; Al(s) 2.08 1.27 0.34"}, "run_times": ["a search for a fragment's poses with the learned potential PET-MAD (141 atoms): 1,342 s on 16 vCPUs (AMD EPYC).", "relaxations with a learned potential, and not DFT (141 atoms): 26 s on one shared H100.", "rev-vdW-DF2 relaxation of a slab, 4 runs (112 to 141 atoms): 58 to 822 s each on 16 vCPUs (AMD EPYC, Intel Xeon).", "rev-vdW-DF2 single point on a slab, with a search for lower electronic states, 3 runs (112 to 141 atoms): 32 to 561 s each on 16 vCPUs (AMD EPYC).", "r²SCAN+rVV10 single point on a slab, with a search for lower electronic states, 2 runs (112 to 141 atoms): 96 to 320 s each on 16 vCPUs (AMD EPYC, Intel Xeon).", "optB88-vdW single point on a slab, with a search for lower electronic states, 2 runs (112 to 141 atoms): 52 to 53 s each on 16 vCPUs (AMD EPYC).", "RPBE single point on a slab, with a search for lower electronic states, 2 runs (112 to 141 atoms): 35 to 73 s each on 16 vCPUs (AMD EPYC, Intel Xeon).", "rev-vdW-DF2 force constants of an adsorbate by finite differences in the DFT code, 5 runs (141 atoms): 824 to 1,618 s each on 16 vCPUs (AMD EPYC, Intel Xeon)."]}